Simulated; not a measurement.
{"formula": "Cs3TaSe4", "space_group": "Pnma", "property": "effective masses", "method": {"name": "r²SCAN+rVV10 without spin–orbit coupling or phonons, as the bare bands' conductivity masses, averaged over each edge's carriers at 300 K", "program": "The DFT code and BoltzTraP2 26.3.1", "known_error": "We have no test on bands as narrow as its holes', whose masses depend strongly on the functional, and whose real carriers often hop as small polarons, while in our tests the electrons' masses of 12 semiconductors were 8% off HSE06's."}, "notes": ["A carrier's mass is the harmonic mean over directions.", "The distance to the next band is the least at one k-point, among the states within 0.1 eV of the edge.", "Spin–orbit coupling on its heavy atoms can change the masses markedly.", "The remaining notes are on the crystal's structure and ground state.", "The gap in r²SCAN+rVV10 is typically 20 to 30% too narrow, by our tests."], "structure": {"cell": {"a": 10.24, "b": 11.835, "c": 10.239}, "sites": [["Cs", "4c", 0.1452, 0.25, 0.093], ["Cs", "8d", 0.0461, 0.5397, 0.2931], ["Ta", "4c", 0.2203, 0.25, 0.5201], ["Se", "4c", 0.0033, 0.25, 0.4305], ["Se", "4c", 0.2059, 0.25, 0.7531], ["Se", "8d", 0.1675, 0.5825, 0.9527]], "relaxed_in": "r²SCAN+rVV10", "starting_structure": "a calculated one from the Open Quantum Materials Database"}, "values": {"electron_mass_mₑ": 2.3, "electron_masses_by_direction_mₑ": {"along a": 1.7, "along c": 2.4, "along b": 3.2}, "electron_density_of_states_mass_mₑ": 2.4, "effective_density_of_conduction_states_at_300_K_per_cm3": 9.4e+19, "conduction_bottom_at": "Γ", "distance_to_the_next_conduction_band_eV": 0.0, "hole_mass_mₑ": 5.7, "hole_masses_by_direction_mₑ": {"along a": 4.0, "along b": 4.9, "along c": 14}, "hole_density_of_states_mass_mₑ": 5.5, "effective_density_of_valence_states_at_300_K_per_cm3": 3.2e+20, "valence_top_at": "Γ", "distance_to_the_next_valence_band_eV": 0.0}, "ground_state": {"method": "r²SCAN+rVV10", "program": "dft", "energy_above_hull_meV_per_atom": 0, "magnetic_order": "none"}, "run_times": {"this_property": ["r²SCAN+rVV10 single point with band energies, 6 runs (32 atoms, 8 k-points): from 21 s (bands at 16 k-points) to 2.6 min (bands at 320 k-points) on 16 vCPUs (AMD EPYC), summing to 9.2 min.", "r²SCAN+rVV10 single point with band energies (32 atoms, 8 k-points, bands at 1 k-point): 29 s on 4 vCPUs (AMD EPYC).", "BoltzTraP2, band interpolation and Boltzmann transport (32 atoms, 20 bands, 326 irreducible k-points): 7 s on 4 vCPUs (Intel Xeon).", "Together these used 2.5 vCPU-hours."]}}